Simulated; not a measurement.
{"formula": "Na2Pb3ThTe6", "space_group": "C2/m", "property": "electric field gradients and quadrupole couplings", "method": {"name": "r²SCAN+rVV10", "program": "dft", "known_error": "In our tests on 74 crystals, 83 quadrupole couplings of various elements lay typically 10% from the measured ones, and within 25% four times in five, though small ones can be far off."}, "notes": ["The gradients are for atoms at rest. Vzz is the tensor's principal value of largest size. A coupling is the size of eQVzz/h, for the isotope's tabulated quadrupole moment Q (Stone, IAEA, INDC(NDS)-0833, 2021). A site's number counts its element's sites in the structure's order.", "Spin–orbit coupling is left out, which can move the gradients at and beside Pb, Th and Te. In our tests it moved some heavy elements' by next to nothing, and Bi's in Bi₂Se₃ by over half.", "The remaining notes are on the crystal's structure and ground state.", "Without spin–orbit coupling, the gap in r²SCAN+rVV10 of a compound of Pb, Bi or Po can be far wider than the real one, as it is in PbTe and Bi₂Te₃.", "With spin–orbit coupling a gap in r²SCAN+rVV10 is usually too narrow, so it needn't be nearer the real one than the gap without."], "values": {"sites": {"Na": {"Vzz_1e21_V_per_m2": -0.086, "asymmetry": 0.21, "Vzz_axis": "towards a neighbouring Te", "isotope": "23Na", "quadrupole_coupling_size_MHz": 0.217, "highest_NQR_line_MHz": 0.109}, "Pb1": {"Vzz_1e21_V_per_m2": 15.9, "asymmetry": 0.35}, "Pb2": {"Vzz_1e21_V_per_m2": -6.23, "asymmetry": 0.28}, "Th": {"Vzz_1e21_V_per_m2": 5.92, "asymmetry": 0.49, "isotope": "229Th", "quadrupole_coupling_size_MHz": 445, "highest_NQR_line_MHz": 128}, "Te1": {"Vzz_1e21_V_per_m2": -4.15, "asymmetry": 0.72}, "Te2": {"Vzz_1e21_V_per_m2": -4.68, "asymmetry": 0.36}}}, "structure": {"cell": {"a": 7.875, "b": 13.622, "c": 7.957, "beta": 109.07}, "sites": [["Na", "4g", 0, 0.1682, 0], ["Pb", "2c", 0, 0, 0.5], ["Pb", "4h", 0, 0.3363, 0.5], ["Th", "2b", 0, 0.5, 0], ["Te", "4i", 0.2578, 0, 0.2474], ["Te", "8j", 0.2429, 0.3386, 0.2414]], "relaxed_in": "r²SCAN+rVV10", "starting_structure": "a calculated one from the Alexandria database"}, "ground_state": {"method": "r²SCAN+rVV10", "program": "dft", "energy_above_hull_meV_per_atom": 13, "magnetic_order": "none"}, "notes_on_the_results": {"notes": ["We haven't compared a gradient at Pb1, Pb2 and Th with measurement, so the known error doesn't cover it."]}, "run_times": {"this_property": ["r²SCAN+rVV10 single point with electric field gradients (12 atoms, 96 k-points): 18 s on 16 vCPUs (Intel Xeon)."]}}